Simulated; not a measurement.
{"formula": "BaAg2TiSe3S", "space_group": "P1", "property": "Bader charges", "method": {"name": "r²SCAN+rVV10, with Bader's analysis of the density", "program": "our DFT code", "known_error": "In our tests on over 100 crystals, our DFT code's and VASP's mean charges of an element differed by 0.01 e in the median, and by about 0.3 e at most, in perchlorates, where our DFT code's match a calculation with all the electrons."}, "notes": ["A Bader charge is not an oxidation state: in a salt it's usually smaller, and in an alloy it also counts how the atoms share the space.", "Our own script averages the atoms' charges, and gives any maximum of the density on a bond between two like atoms of a non-metal or metalloid to those atoms.", "The remaining notes are on the crystal's structure and ground state.", "r²SCAN+rVV10 puts Cu's and Ag's filled d levels too high, so such a compound's gap is typically 0.6 to 1.1 eV too narrow, and can close."], "caution": "The crystal's structure or ground state is in some doubt; see the notes after the results.", "values": {"mean_charges_e": {"Ag": 0.3, "Ba": 1.51, "Ti": 1.71, "Se": -0.93, "S": -1.02}, "mean_basin_volumes_Å3": {"Ag": 21.4, "Ba": 27.8, "Ti": 10.7, "Se": 32.7, "S": 28.6}}, "structure": {"cell": {"a": 6.347, "b": 6.48, "c": 6.613, "alpha": 100.71, "beta": 117.88, "gamma": 108.89}, "sites": [["Ag", "1a", 0, 0, 0], ["Ag", "1a", -0.0016, 0.2617, 0.3967], ["Ba", "1a", 0.4506, 0.6721, 0.1869], ["Ti", "1a", 0.5043, 0.1994, 0.7083], ["Se", "1a", 0.0937, 0.8531, 0.358], ["Se", "1a", 0.5107, 0.1739, 0.0706], ["Se", "1a", 0.5063, 0.5663, 0.6892], ["S", "1a", 0.8647, 0.2025, 0.7171]], "relaxed_in": "r²SCAN+rVV10", "starting_structure": "a calculated one from the Open Quantum Materials Database"}, "ground_state": {"method": "r²SCAN+rVV10", "program": "our DFT code", "energy_above_hull_meV_per_atom": 47, "magnetic_order": "none"}, "notes_on_the_results": {"notes": ["The remaining notes are on the crystal's structure and ground state.", "The crystal's relaxation moved far from the starting structure."]}, "run_times": {"this_property": ["Our DFT code, r²SCAN+rVV10 single point with Bader charges (8 atoms, 6×6×6 k-mesh): 35 s on 16 vCPUs (AMD EPYC)."]}}